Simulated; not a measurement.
{"formula": "Na2Zn3SnP4", "space_group": "Cm", "property": "band gap", "method": {"name": "HSE06, without phonons or spin–orbit coupling, but for the values that name the coupling", "program": "dft", "known_error": "In our tests on 27 semiconductors to which it gave under 1 eV, HSE06 missed the measured gap by 0.2 eV on average."}, "notes": ["The change that spin–orbit coupling makes to the gap is from HSE06 made self-consistent with it."], "structure": {"cell": {"a": 16.361, "b": 4.011, "c": 6.935, "beta": 115.1}, "sites": [["Na", "2a", 0, 0, 0], ["Na", "2a", 0.4909, 0, 0.4915], ["Zn", "2a", 0.1448, 0, 0.8031], ["Zn", "2a", 0.2956, 0, 0.6166], ["Zn", "2a", 0.6577, 0, 0.3374], ["Sn", "2a", 0.8084, 0, 0.1445], ["P", "2a", 0.1263, 0, 0.4579], ["P", "2a", 0.3649, 0, 0.0094], ["P", "2a", 0.6362, 0, 0.9724], ["P", "2a", 0.8591, 0, 0.539]], "relaxed_in": "r²SCAN", "starting_structure": "a calculated one, made by putting other elements into a structure from the Materials Project or the Crystallography Open Database and relaxing it with the learned potential PET-OMat"}, "values": {"band_gap_eV": 0.97, "gap_type": "direct", "valence_top_at": "Γ", "conduction_bottom_at": "Γ", "least_direct_gap_eV": 0.97, "band_gap_with_spin_orbit_eV": 0.97, "least_direct_gap_with_spin_orbit_eV": 0.97}, "ground_state": {"method": "r²SCAN", "program": "dft", "energy_above_hull_meV_per_atom": 25, "band_gap_eV": 0.57, "band_gap_with_spin_orbit_eV": 0.57, "magnetic_order": "none"}, "run_times": {"this_property": ["HSE06 single point with band energies (10 atoms, 80 k-points, bands at 2 k-points): 45 s on 16 vCPUs (Intel Xeon).", "HSE06 single point (10 atoms, 16 k-points): 8 s on 16 vCPUs (Intel Xeon).", "HSE06+SOC single point (10 atoms, 16 k-points): 40 s on 16 vCPUs (Intel Xeon).", "Together these used 25 vCPU-minutes."]}}